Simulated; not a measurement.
{"formula": "Ti2NiRu", "space_group": "P4/mmm", "property": "plasma frequency and Fermi velocity", "method": {"name": "r²SCAN", "program": "The DFT code and BoltzTraP2 26.3.1", "known_error": "In our tests on 28 metals, its plasma frequencies missed the measured ones by 13% in the median and were mostly too high, most of all in the magnets Fe and FeSn, at 1.7 and 2.6 times the measured."}, "notes": ["BoltzTraP2 interpolated the bands from 1183 irreducible k-points. The sums over the Fermi surface are at 300 K, without spin–orbit coupling. The plasma frequency is Drude's, unscreened. All electrons are taken to have one mean free path λ, which isn't calculated. Correlations that make electrons heavier are left out.", "These are the figures of the magnetic order that is given, and can change much with that order.", "The remaining notes are on the crystal's structure and ground state.", "r²SCAN can give a metal moments that are too large, or that the real one lacks, and can choose the wrong order."], "values": {"plasma_frequency_eV": 3.22, "rms_fermi_velocity_1e5_m_per_s": 3.26, "resistivity_times_mean_free_path_1e-16_ohm_m2": 18.5, "lowest_plasma_frequency_eV": 2.91, "highest_plasma_frequency_eV": 3.77, "resistivity_times_mean_free_path_along_best_axis_1e-16_ohm_m2": 13.7, "resistivity_times_mean_free_path_along_worst_axis_1e-16_ohm_m2": 22.5}, "structure": {"cell": {"a": 3.068, "c": 5.924}, "sites": [["Ti", "2g", 0, 0, 0.2448], ["Ni", "1c", 0.5, 0.5, 0], ["Ru", "1d", 0.5, 0.5, 0.5]], "relaxed_in": "r²SCAN", "starting_structure": "a calculated one from the Alexandria database"}, "ground_state": {"method": "r²SCAN", "program": "dft", "energy_above_hull_meV_per_atom": 40, "magnetic_order": "antiferromagnetic"}, "notes_on_the_results": {"notes": ["The plasma frequency is 2.91 eV in the ab plane and 3.77 along c, with a root mean square of 3.22. On their own k-mesh, these sums have 0.52 states per eV and atom at the Fermi level.", "The resistivity times λ is 22.5 × 10⁻¹⁶ Ω m² in the ab plane and 13.7 along c, with a harmonic mean of 18.5."]}, "run_times": {"this_property": ["r²SCAN single point with band energies, 8 runs (8 atoms, 1,944 k-points, spin-polarised): from 20 s (bands at 87 k-points) to 41 s (bands at 444 k-points) on 16 vCPUs (AMD EPYC), summing to 4.0 min.", "BoltzTraP2, band interpolation and Boltzmann transport, 4 runs (8 atoms, 12 bands): from 7 s (444 irreducible k-points) to 17 s (1,183 irreducible k-points) on 4 vCPUs (Intel Xeon), summing to 41 s.", "Together these used 67 vCPU-minutes."]}}